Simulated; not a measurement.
{"molecule": "SiCl2", "what": "The cross section and rate for the ionisation of silicon dichloride by electrons, with its polarisability, in the gas", "formula": "Cl2Si", "about": "Each species is calculated as one molecule in vacuum, in its lowest form found. Molecules are chosen to fill series, and some have never been made.", "series": ["The ions of MCl2, in the gas", "The ions of SiClX, in the gas", "The ions of SiX2, in the gas", "The ions of SiHₙCl2, in the gas", "The ions of SiH₂₋ₙClₙ, in the gas", "The ions of SiMeₙCl2, in the gas", "The ions of SiMe₂₋ₙClₙ, in the gas", "The ions of SiEtₙCl2, in the gas", "The ions of SiEt₂₋ₙClₙ, in the gas", "The ions of Si(CF3)₂₋ₙClₙ, in the gas", "The ions of Si(vinyl)₂₋ₙClₙ, in the gas", "The ions of Si(SiH3)₂₋ₙClₙ, in the gas", "The ions of SiFₙCl2, in the gas", "The ions of SiF₂₋ₙClₙ, in the gas", "The ions of SiClₙ, in the gas", "The ions of SiCl2Brₙ, in the gas", "The ions of SiCl₂₋ₙBrₙ, in the gas", "The ions of SiCl2Iₙ, in the gas", "The ions of SiCl₂₋ₙIₙ, in the gas", "The ions of SiCl₂₋ₙ(NCO)ₙ, in the gas", "The ions of SiCl2(NH2)ₙ, in the gas", "The ions of SiCl₂₋ₙ(NH2)ₙ, in the gas", "The ions of SiCl2(NMe2)ₙ, in the gas", "The ions of SiCl₂₋ₙ(NMe2)ₙ, in the gas", "The ions of SiCl2(OH)ₙ, in the gas", "The ions of SiCl₂₋ₙ(OH)ₙ, in the gas", "The ions of SiCl₂₋ₙ(OMe)ₙ, in the gas", "The ions of SiCl₂₋ₙ(OEt)ₙ, in the gas", "The ions of SiCl₂₋ₙ(SH)ₙ, in the gas"], "method": {"structure": "The lowest form found of the neutral, a singlet, from starts that the learned potential OrbMol-v2 proposed. It was relaxed in ωB97X-D3(BJ), in PySCF.", "cross_section": "The binary-encounter-Bethe (BEB) model of Kim and Rudd (Phys. Rev. A 50, 3954), a formula with no fitted constant, on the binding and kinetic energies of Hartree–Fock orbitals from PySCF 2.15.1. Those are in def2-TZVP. The level with the largest share (94%) of the orbital that ωB97X-D3(BJ)'s ion lacks is moved to ωB97M-V's vertical ionisation energy, as is any that lies above that, and the others keep Hartree–Fock's energies, which are often too deep. The rates depend strongly on those levels, so they're rougher than the peak. It's the total over all the ions that a collision gives, but leaves out excitation followed by autoionisation. Orbitals of like energies are listed together. Atoms beyond Ne have that basis uncontracted, and SBKJC core potentials, after Huo and Kim (Chem. Phys. Lett. 319, 576). Ionisation from those cores is left out.", "on_G₀W₀'s_levels": "The same sum, on ωB97X-D3(BJ)'s orbitals in that basis, with their binding energies from PySCF's G₀W₀ (density-fitted, by analytic continuation), and with no level moved. Each estimates a band of the photoelectron spectrum, without spin–orbit coupling, though beyond about 20 eV a real band often breaks up into satellites. Levels that DFT puts deeper than 40 eV only keep DFT's energies, and are marked so. A level's make-up is Löwdin's, in the free atoms' orbitals.", "dipole_and_polarisability": "ωB97M-V without its VV10 term, in PySCF, with all electrons in x2c-TZVPPall and diffuse functions. The polarisability is the electronic part alone, from the dipole in small static fields."}, "checks_against_measurements": ["On 13 measured peak cross sections of main-group molecules (etchants, CO2 and halides of Si, Ga, Ge and Sn), BEB on Hartree–Fock's levels is off by a mean of 1.54 Å² (20.6%), and it misses the limits that were set beforehand (20% in values, 50% in their differences, and 85% of those with the right sign). Its mean signed error is -9.8%, and its largest is 3.71 Å². Its differences between related molecules are 38% off, and 10 of the 11 that are clearly not zero have the right sign. On those 13, BEB on G₀W₀'s levels is off by 22.7%, and misses the limits too. On 7 more (alcohols, oxides of nitrogen and C2H2), which are too few to judge, the two are off by 12.5% and 20.6%, or 16.1% and 19.5% with a rough value for SiMe4.", "The rates, and the cross sections away from the peak, aren't checked.", "On 240 measured photoelectron bands up to 20 eV, of 50 small closed-shell molecules with no metal (matched in order), G₀W₀ is off by a mean of 0.24 eV (1.6%) and at most 1.0 eV, which passes the limit of 3% that was set beforehand. On 58 measured first bands of closed shells, many with heavy atoms, G₀W₀ is off by a mean of 0.15 eV (1.3%) and at most 0.5 eV, which passes the limit of 3% that was set beforehand. Radicals' aren't checked.", "On 16 measured polarisabilities (of hydrides, halides, three metallocenes and OsO4), ωB97M-V is off by a mean of 0.31 Å³ (3.6%), which passes the limit of 6% that was set beforehand, as do its trends. Its mean signed error is -2.2%, and its largest is 0.93 Å³. Its differences between related molecules are 11% off, and 23 of the 23 that are clearly not zero have the right sign."], "vertical_ionisation_energy_eV": {"ωB97M-V": 10.07, "PBE0-D3(BJ)": 9.93, "r²SCAN-D4": 9.79, "B2GP-PLYP-D3(BJ)": 9.98, "CCSD(T)": 10.12}, "Hartree–Fock_orbitals_[binding_eV,kinetic_eV,electrons]": [[10.1, 16.8, 2, "moved to the ionisation energy"], [12.5, 24.9, 2], [12.9, 23.1, 2], [13.8, 20.4, 2], [14.2, 20.0, 2], [15.0, 22.6, 2], [18.3, 16.4, 2], [29.8, 15.0, 2], [30.6, 13.1, 2]], "BEB_cross_section_Å²": {"12 eV": 0.354, "15 eV": 1.41, "20 eV": 3.81, "30 eV": 6.85, "50 eV": 9.06, "70 eV": 9.32, "100 eV": 8.81, "200 eV": 6.68, "500 eV": 3.77, "1000 eV": 2.25}, "its_peak": {"eV": 66, "Å²": 9.33}, "BEB_rate_coefficient_for_Maxwellian_electrons_m³_per_s": {"kT = 2 eV": {"value": 2.2e-16, "with_the_methods'_highest_and_lowest_ionisation_energies": [2.2e-16, 2.6e-16]}, "kT = 3 eV": {"value": 2e-15, "with_the_methods'_highest_and_lowest_ionisation_energies": [1.9e-15, 2.1e-15]}, "kT = 5 eV": {"value": 1.3e-14, "with_the_methods'_highest_and_lowest_ionisation_energies": [1.3e-14, 1.4e-14]}, "kT = 10 eV": {"value": 6.9e-14, "with_the_methods'_highest_and_lowest_ionisation_energies": [6.8e-14, 7e-14]}}, "on_G₀W₀'s_levels": {"G₀W₀_levels_[binding_eV,kinetic_eV,electrons,make-up]": [[10.2, 18.0, 2, "38% Cl 3p, 36% Si 3s"], [11.8, 25.1, 2, "99% Cl 3p"], [12.3, 23.4, 2, "99% Cl 3p"], [13.2, 19.9, 4, "84% Cl 3p"], [14.3, 22.6, 2, "83% Cl 3p"], [17.1, 16.1, 2, "52% Cl 3p, 35% Si 3s"], [25.2, 15.1, 2, "88% Cl 3s"], [26.0, 13.0, 2, "79% Cl 3s"]], "BEB_cross_section_Å²": {"12 eV": 0.336, "15 eV": 1.73, "20 eV": 4.36, "30 eV": 7.67, "50 eV": 9.98, "70 eV": 10.2, "100 eV": 9.58, "200 eV": 7.2, "500 eV": 4.04, "1000 eV": 2.4}, "its_peak": {"eV": 64, "Å²": 10.2}, "BEB_rate_coefficient_for_Maxwellian_electrons_m³_per_s": {"kT = 2 eV": 2.5e-16, "kT = 3 eV": 2.2e-15, "kT = 5 eV": 1.5e-14, "kT = 10 eV": 7.7e-14}, "agreement": "Its first level, at 10.16 eV, is 1% above ωB97M-V's vertical ionisation energy. Its peak is 10% above that on Hartree–Fock's levels, and its rate at kT = 3 eV is 14% above theirs."}, "in_ωB97M-V": {"dipole_moment_D": 1.05, "mean_polarisability_Å³": 8.63}, "atoms_in_ωB97X-D3(BJ)_Å": "Si 0.000 0.000 0.000; Cl -1.888 -0.784 0.328; Cl 0.803 -1.434 -1.260", "run_times": ["ωB97X-D3(BJ) relaxations of a neutral species, with its vibrations, and its single points in four functionals and with spin–orbit coupling, and its ions at that structure, its Hartree–Fock orbitals and its dipole in small fields, in PySCF (3 atoms): 103 s on 4 vCPUs (AMD EPYC).", "ωB97X-D3(BJ) single points of a neutral and its cation, with the neutral's Hartree–Fock orbitals and G0W0 levels, in PySCF (3 atoms): 18 s on 4 vCPUs (Intel Xeon)."]}